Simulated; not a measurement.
{"material": "amorphous SiO₂/largely crystalline HfO₂ with an oxide layer of P, at 3.6×10¹⁴ cations/cm²", "family": "thinner and thicker dipole layers between amorphous silica and largely crystalline hafnia", "design": {"dopant": "P", "codopant": null, "share": 50, "cations": 4}, "added_cations_1e14_per_cm2": {"P": 3.63}, "method": "Learned potentials made this structure. NEP89 quenched the two films, and PET-MAD relaxed them, and then, with every mass set to 25 u, melted the middle of the stack at 5000 K, held it at 3200 K for 4.5 ps, cooled it to 1400 K in 9 ps and then to 100 K, and relaxed it. r²SCAN at 500 eV (PAW, Γ point, dipole correction) then relaxed it for up to 12 steps, towards 0.12 eV/Å. Atoms tagged 0 stayed where the potentials put them, and those tagged 2 moved as one body. The undoped stacks' and crystalline oxides' values were calculated beforehand in the DFT code, with the same PAW files. A threshold shift is the vacuum step of a blank, which is the same stack with a layer of HfO₂, less this stack's. In trials with P alone, at eight cations a cell, no chain of bonds joined the silica to the hafnia in 3 of 16 cells. The shift of such a cell is that of two separate faces with the oxide between them, and not of a bonded gate stack. The blank's layer has as many cations as this one. What HSE06 adds to the blank is taken from a blank with eight. No cell was tested for whether bonds still join the silica to the hafnia.", "check_against_measurements": "At this dose the method failed its check. With La, Al and Y, mean shifts from the blank were 0.165 V off, where predicting no shift gives 0.166, though the three came out in the measured order. From the stack with no layer, which wasn't the check's zero, they were 0.05 V off. The measured values were interpolated or scaled from other doses, and the other elements and quantities are unchecked at this one. No measured shift was compared for P.", "limits": "There is no silicon channel, gate metal or fixed charge, and the layer was put at the interface by hand. The potentials have no explicit long-range electrostatics. PET-MAD's energies favour large dipoles more than r²SCAN's do, so it probably exaggerates differences between layers. The slab's free faces can set its gap. The melt's height is fixed by an assumed volume for each oxide, which the added thickness mostly repeats.", "note": "This is one small glass. Its step scatters from glass to glass by 0.6 to 1.2 V, depending on the layer, so only the mean of many is a prediction. A state's shares are as the DFT code divides it among the atoms, and another division would give other shares.", "zero_of_the_shifts": "The blank only adds HfO₂ to HfO₂, which should shift nothing, yet its vacuum step lies 0.21 ± 0.05 V from that of the stack with no layer, for an unknown cause. So the zero of these shifts is unsure by about that much, and those from the blank were mostly more negative than the measured ones.", "threshold_shift_of_all_cells_V": {"mean": -0.43, "standard_error": 0.091, "cells": 123, "mean_from_the_stack_with_no_layer": -0.207}, "r2SCAN": {"vacuum_step_hafnia_less_silica_eV": -1.225, "slab_gap_eV": 4.353, "highest_filled_state_shares": {"O": 0.95, "Si": 0.0, "Hf": 0.02, "P": 0.03}, "lowest_empty_state_shares": {"O": 0.39, "Si": 0.0, "Hf": 0.61, "P": 0.0}, "threshold_shift_V": -0.147, "largest_force_left_eV_per_angstrom": 0.097, "dopants": {"P": {"effective_coordination_number": 3.84, "oxygen_bond_angstrom": 1.536, "share_of_its_oxygens_on_Si": 0.13, "share_of_its_oxygens_on_Hf": 0.67}}, "Si_O_Si_bridges": 46, "oxygens_on_one_Si": 4, "O_O_bonds": 0}, "structure_from_the_learned_potentials": {"cell_angstrom": [10.5, 10.5, 28.0], "elements": "O O O O O O O O O Si O O Si Si O Si Si Si O O O O O O O Si O O O O O Si O O O O O O O O O O Si Si Si O Si O O O Si O O O Si Si O O Si Si Si O Si O Si Si O O Si O Si Si O Hf O O O O O O O Hf Hf O O O Hf Hf O Hf O O O Hf Hf O Hf O O O Hf O O O O O O Hf O O O O Hf O O Hf O Hf Hf O O O O Hf O Hf O O O O O Hf O Hf Hf O Hf Hf O Hf O Hf O O O O O O O O O O P O P P P O", "tags": "10010001001010111010110111011000110111100011001000000010111011111011000022212112122111212112221111111212121121222111112212211211122222122122212211111111111111", "positions_angstrom": [[4.393, 2.925, 8.435], [7.977, 2.748, 6.697], [0.426, 9.484, 7.279], [2.319, 2.023, 12.548], [2.584, 2.646, 5.569], [4.185, 0.449, 6.03], [9.515, 9.741, 5.092], [1.762, 5.652, 9.837], [2.039, 4.202, 7.596], [7.746, 1.691, 7.892], [0.404, 1.015, 11.145], [6.371, 1.012, 7.435], [3.23, 1.829, 8.887], [0.568, 9.525, 5.653], [7.288, 4.807, 11.818], [5.07, 4.338, 9.004], [1.446, 5.279, 11.404], [9.56, 9.828, 8.067], [6.323, 10.453, 10.164], [1.297, 8.131, 5.155], [8.529, 6.13, 9.98], [3.913, 0.524, 9.543], [8.597, 4.931, 5.455], [10.23, 9.08, 12.192], [7.566, 2.132, 9.447], [4.03, 5.409, 13.175], [0.085, 3.268, 6.067], [8.749, 6.873, 12.593], [6.658, 7.407, 11.244], [8.351, 9.051, 7.311], [9.152, 0.88, 7.897], [5.559, 10.349, 6.688], [5.113, 4.183, 13.12], [0.722, 6.563, 12.111], [2.138, 6.81, 7.331], [2.279, 2.503, 9.992], [9.767, 9.554, 9.655], [6.441, 2.228, 11.776], [0.644, 3.82, 11.446], [9.245, 4.48, 8.039], [2.243, 1.184, 7.722], [7.773, 6.522, 7.406], [10.174, 7.576, 12.837], [5.247, 8.011, 11.739], [9.147, 3.828, 6.531], [1.614, 5.299, 5.272], [6.021, 3.801, 11.842], [8.038, 7.598, 5.07], [1.598, 0.23, 5.32], [6.657, 4.666, 8.666], [1.607, 3.85, 6.077], [4.051, 5.562, 8.589], [10.165, 6.702, 6.435], [6.602, 9.758, 5.548], [7.176, 1.204, 10.743], [1.216, 6.734, 5.996], [1.133, 1.847, 14.727], [4.467, 6.783, 12.425], [4.991, 9.825, 9.474], [2.69, 1.112, 6.152], [7.8, 6.287, 11.433], [2.708, 4.961, 12.364], [9.841, 10.267, 11.13], [4.518, 8.582, 10.395], [1.322, 2.341, 11.272], [8.066, 5.465, 8.587], [5.041, 4.156, 10.602], [8.44, 0.503, 11.459], [8.619, 6.443, 6.034], [5.19, 9.317, 7.92], [2.451, 5.576, 8.344], [8.099, 9.102, 5.699], [5.534, 3.925, 21.113], [4.064, 7.426, 22.5], [2.769, 2.179, 22.875], [2.554, 3.093, 16.682], [5.211, 9.175, 22.926], [4.397, 8.36, 15.637], [2.422, 10.304, 13.784], [8.064, 3.927, 20.923], [5.257, 0.241, 15.911], [6.651, 5.675, 21.404], [1.4, 2.179, 21.4], [1.88, 2.156, 19.24], [9.271, 5.821, 18.987], [1.546, 5.709, 19.328], [1.401, 9.177, 21.398], [2.449, 4.038, 18.522], [10.462, 2.175, 22.927], [2.735, 0.21, 18.836], [3.907, 5.707, 14.746], [2.77, 9.18, 22.873], [2.768, 5.682, 22.874], [4.064, 0.426, 22.503], [9.444, 3.923, 18.959], [3.416, 6.022, 17.666], [6.222, 3.875, 18.661], [4.378, 3.431, 18.312], [3.706, 1.644, 14.574], [6.632, 5.687, 19.319], [4.354, 9.865, 14.386], [2.814, 7.427, 20.916], [1.464, 9.204, 19.315], [5.209, 5.675, 22.926], [2.067, 0.579, 17.012], [8.019, 5.678, 22.88], [6.197, 2.699, 16.449], [4.279, 1.984, 16.632], [0.284, 3.928, 21.114], [6.703, 9.358, 19.225], [0.285, 7.428, 21.113], [10.463, 9.177, 22.926], [9.315, 7.427, 22.506], [7.717, 10.372, 16.991], [6.998, 2.182, 19.331], [4.766, 6.508, 16.334], [6.325, 7.597, 17.316], [8.053, 7.381, 18.626], [4.063, 3.925, 22.504], [8.065, 0.427, 20.921], [9.238, 8.982, 18.885], [8.021, 2.179, 22.881], [8.066, 7.426, 20.922], [0.671, 1.988, 16.812], [0.472, 3.876, 17.715], [6.652, 2.178, 21.406], [4.571, 0.777, 18.244], [9.961, 9.53, 16.054], [5.317, 9.212, 12.826], [2.814, 0.428, 20.917], [5.536, 0.428, 21.114], [9.317, 0.426, 22.504], [0.286, 0.427, 21.11], [1.4, 5.679, 21.4], [2.162, 7.473, 18.527], [5.211, 2.176, 22.93], [6.652, 9.177, 21.403], [8.444, 0.251, 18.908], [5.538, 7.426, 21.113], [9.314, 3.926, 22.507], [8.02, 9.18, 22.879], [5.534, 9.451, 17.517], [2.812, 3.928, 20.919], [10.462, 5.678, 22.928], [3.752, 8.802, 18.28], [6.195, 5.048, 16.575], [10.428, 7.625, 14.496], [0.988, 7.696, 16.812], [7.998, 10.143, 14.484], [8.053, 3.853, 17.442], [8.997, 7.28, 16.624], [9.392, 1.358, 15.892], [8.668, 0.026, 15.725], [9.764, 1.722, 18.506], [2.309, 1.346, 13.942], [7.16, 3.893, 16.103], [10.194, 7.968, 16.022], [7.842, 3.982, 14.83]]}, "structure_after_r2SCAN": {"cell_angstrom": [10.5, 10.5, 28.0], "elements": "O O O O O O O O O Si O O Si Si O Si Si Si O O O O O O O Si O O O O O Si O O O O O O O O O O Si Si Si O Si O O O Si O O O Si Si O O Si Si Si O Si O Si Si O O Si O Si Si O Hf O O O O O O O Hf Hf O O O Hf Hf O Hf O O O Hf Hf O Hf O O O Hf O O O O O O Hf O O O O Hf O O Hf O Hf Hf O O O O Hf O Hf O O O O O Hf O Hf Hf O Hf Hf O Hf O Hf O O O O O O O O O O P O P P P O", "tags": "10010001001010111010110111011000110111100011001000000010111011111011000022212112122111212112221111111212121121222111112212211211122222122122212211111111111111", "positions_angstrom": [[4.398, 2.931, 8.375], [7.977, 2.748, 6.697], [0.426, 9.484, 7.279], [2.253, 2.017, 12.358], [2.584, 2.646, 5.569], [4.185, 0.449, 6.03], [9.515, 9.741, 5.092], [1.724, 5.661, 9.798], [2.039, 4.202, 7.596], [7.746, 1.691, 7.892], [0.357, 1.004, 10.984], [6.371, 1.012, 7.435], [3.236, 1.856, 8.857], [0.568, 9.525, 5.653], [7.242, 4.79, 11.784], [5.069, 4.331, 8.976], [1.341, 5.241, 11.327], [9.56, 9.828, 8.067], [6.292, 10.432, 10.177], [1.297, 8.131, 5.155], [8.535, 6.12, 9.977], [3.913, 0.564, 9.54], [8.597, 4.931, 5.455], [10.216, 9.076, 12.132], [7.542, 2.122, 9.446], [3.916, 5.351, 13.048], [0.085, 3.268, 6.067], [8.66, 6.911, 12.542], [6.567, 7.338, 11.137], [8.351, 9.051, 7.311], [9.152, 0.88, 7.897], [5.559, 10.349, 6.688], [5.033, 4.153, 13.063], [0.625, 6.532, 12.008], [2.138, 6.81, 7.331], [2.245, 2.569, 9.893], [9.719, 9.499, 9.635], [6.42, 2.204, 11.779], [0.508, 3.804, 11.304], [9.245, 4.48, 8.039], [2.243, 1.184, 7.722], [7.773, 6.522, 7.406], [10.112, 7.568, 12.737], [5.149, 7.927, 11.618], [9.147, 3.828, 6.531], [1.614, 5.299, 5.272], [5.987, 3.772, 11.817], [8.038, 7.598, 5.07], [1.598, 0.23, 5.32], [6.657, 4.666, 8.666], [1.607, 3.85, 6.077], [4.051, 5.562, 8.589], [10.165, 6.702, 6.435], [6.602, 9.758, 5.548], [7.152, 1.188, 10.738], [1.216, 6.734, 5.996], [1.016, 1.816, 14.486], [4.33, 6.684, 12.221], [4.962, 9.84, 9.459], [2.69, 1.112, 6.152], [7.741, 6.27, 11.391], [2.578, 4.864, 12.296], [9.808, 10.252, 11.079], [4.435, 8.572, 10.311], [1.233, 2.352, 11.115], [8.066, 5.465, 8.587], [5.017, 4.096, 10.563], [8.423, 0.491, 11.433], [8.619, 6.443, 6.034], [5.19, 9.317, 7.92], [2.451, 5.576, 8.344], [8.099, 9.102, 5.699], [5.419, 3.911, 20.823], [3.95, 7.411, 22.21], [2.654, 2.164, 22.585], [2.473, 3.04, 16.416], [5.096, 9.161, 22.636], [4.235, 8.354, 15.503], [2.275, 10.266, 13.54], [7.949, 3.912, 20.633], [5.196, 0.22, 15.637], [6.536, 5.661, 21.114], [1.285, 2.164, 21.11], [1.786, 2.139, 18.944], [9.168, 5.809, 18.748], [1.438, 5.676, 19.05], [1.286, 9.163, 21.108], [2.372, 4.021, 18.238], [10.347, 2.161, 22.637], [2.648, 0.185, 18.551], [3.777, 5.721, 14.597], [2.655, 9.166, 22.583], [2.653, 5.667, 22.584], [3.949, 0.411, 22.213], [9.375, 3.923, 18.677], [3.389, 6.004, 17.491], [6.15, 3.869, 18.371], [4.31, 3.44, 18.002], [3.589, 1.569, 14.354], [6.519, 5.684, 19.027], [4.19, 9.811, 14.214], [2.699, 7.413, 20.626], [1.37, 9.19, 19.042], [5.094, 5.66, 22.635], [1.944, 0.518, 16.744], [7.904, 5.664, 22.589], [6.139, 2.691, 16.141], [4.227, 1.986, 16.354], [0.169, 3.914, 20.824], [6.609, 9.353, 18.957], [0.17, 7.413, 20.822], [10.348, 9.163, 22.636], [9.2, 7.412, 22.216], [7.627, 10.339, 16.72], [6.899, 2.164, 19.036], [4.706, 6.499, 16.143], [6.258, 7.602, 17.052], [7.968, 7.378, 18.367], [3.948, 3.91, 22.214], [7.95, 0.413, 20.631], [9.14, 8.985, 18.642], [7.906, 2.164, 22.59], [7.951, 7.412, 20.631], [0.588, 1.959, 16.563], [0.393, 3.872, 17.433], [6.537, 2.163, 21.115], [4.477, 0.788, 17.958], [9.918, 9.52, 15.881], [5.216, 9.085, 12.748], [2.699, 0.413, 20.627], [5.421, 0.413, 20.823], [9.202, 0.411, 22.214], [0.171, 0.413, 20.819], [1.284, 5.664, 21.11], [2.138, 7.452, 18.355], [5.096, 2.162, 22.64], [6.537, 9.162, 21.113], [8.351, 0.25, 18.632], [5.423, 7.412, 20.822], [9.199, 3.912, 22.217], [7.905, 9.165, 22.588], [5.447, 9.453, 17.26], [2.697, 3.913, 20.629], [10.346, 5.663, 22.638], [3.702, 8.812, 18.109], [6.15, 5.042, 16.257], [10.428, 7.593, 14.366], [0.942, 7.679, 16.65], [8.005, 10.023, 14.228], [7.986, 3.837, 17.156], [8.939, 7.267, 16.416], [9.292, 1.329, 15.637], [8.612, -0.024, 15.477], [9.68, 1.716, 18.252], [2.192, 1.302, 13.719], [7.11, 3.879, 15.808], [10.16, 7.961, 15.867], [7.822, 3.945, 14.549]]}, "run_times": ["melt and quench of 2 cells with the learned potential PET-MAD, 64 runs (158 atoms): 2,179 to 6,415 s each on 4 vCPUs (AMD EPYC, Intel Xeon).", "r²SCAN relaxation, 128 runs (158 atoms): 103 to 735 s each on 16 vCPUs (AMD EPYC, Intel Xeon).", "HSE06 single point, 4 runs (158 atoms): 361 to 470 s each on 16 vCPUs (AMD EPYC)."]}